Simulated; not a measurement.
{"formula": "YAgSn2Se4", "space_group": "P2/m", "property": "electric field gradients and quadrupole couplings", "method": {"name": "r²SCAN+rVV10", "program": "dft", "known_error": "In our tests on 74 crystals, 83 quadrupole couplings of various elements lay typically 10% from the measured ones, and within 25% four times in five, though small ones can be far off."}, "notes": ["The gradients are for atoms at rest. Vzz is the tensor's principal value of largest size. A site's number counts its element's sites in the structure's order.", "Spin–orbit coupling is left out, which can move the gradients at and beside Sn. In our tests it moved some heavy elements' by next to nothing, and Bi's in Bi₂Se₃ by over half.", "The remaining notes are on the crystal's structure and ground state.", "r²SCAN+rVV10 puts Cu's and Ag's filled d levels too high, so such a compound's gap is typically 0.6 to 1.1 eV too narrow, and can close."], "caution": "Some of these results are doubtful; see the notes after them.", "structure": {"cell": {"a": 7.089, "b": 4.146, "c": 7.337, "beta": 109.34}, "sites": [["Ag", "1a", 0, 0, 0], ["Y", "1e", 0.5, 0.5, 0], ["Sn", "1f", 0, 0.5, 0.5], ["Sn", "1g", 0.5, 0, 0.5], ["Se", "2m", 0.259, 0, 0.7625], ["Se", "2n", 0.2474, 0.5, 0.2353]], "relaxed_in": "r²SCAN+rVV10", "starting_structure": "a calculated one from the Alexandria database"}, "values": {"sites": {"Ag": {"Vzz_1e21_V_per_m2": 2.23, "asymmetry": 0.01, "Vzz_axis": "towards a neighbouring Se"}, "Y": {"Vzz_1e21_V_per_m2": -2.02, "asymmetry": 0.48}, "Sn1": {"Vzz_1e21_V_per_m2": -3.67, "asymmetry": 0.21}, "Sn2": {"Vzz_1e21_V_per_m2": 1.76, "asymmetry": 0.06}, "Se1": {"Vzz_1e21_V_per_m2": 2.81, "asymmetry": 0.2}, "Se2": {"Vzz_1e21_V_per_m2": -4.0, "asymmetry": 0.83}}}, "ground_state": {"method": "r²SCAN+rVV10", "program": "dft", "energy_above_hull_meV_per_atom": 87, "magnetic_order": "none"}, "notes_on_the_results": {"notes": ["By Löwdin's projections, Ag's d orbitals hold 9.92 electrons, and dxy + dx²−y² − (dxz + dyz)/2 − dz² is 0.00, with z along the axis of Vzz. These counts move charge from anions to cations, so they compare only between sites with like neighbours, and to about 0.03 electron. A positive imbalance makes Vzz more positive, but uneven p orbitals, which aren't counted, often outweigh it.", "Where the asymmetry is near 1, Vzz's sign and axis say little."]}, "run_times": {"this_property": ["r²SCAN+rVV10 single point with electric field gradients (8 atoms, 200 k-points): 26 s on 4 vCPUs (AMD EPYC).", "r²SCAN+rVV10 single point (8 atoms, 200 k-points): 32 s on 4 vCPUs (AMD EPYC).", "Together these used 3.9 vCPU-minutes."]}}